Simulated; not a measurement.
{"formula": "Ta2NiPd9", "space_group": "P4/mmm", "property": "Bader charges", "method": {"name": "r²SCAN, with Bader's analysis of the density", "program": "our DFT code", "known_error": "In our tests on over 100 crystals, our DFT code's and VASP's mean charges of an element differed by 0.01 e in the median, and by about 0.3 e at most, in perchlorates, where our DFT code's match a calculation with all the electrons."}, "notes": ["Sites are numbered by element in the order of the structure's list, and are given only where an element's atoms differ by 0.05 e or more.", "A Bader charge is not an oxidation state: in a salt it's usually smaller, and in an alloy it also counts how the atoms share the space.", "Our own script averages the atoms' charges, and gives any maximum of the density on a bond between two like atoms of a non-metal or metalloid to those atoms.", "Electrons between the atoms, as in an electride, count as an atom's unless the density has a maximum there.", "The values leave out spin–orbit coupling.", "The remaining notes are on the crystal's structure and ground state.", "r²SCAN can give a metal moments that are too large, or that the real one lacks, and can choose the wrong order."], "values": {"mean_charges_e": {"Ta": 1.63, "Ni": 0.33, "Pd": -0.4}, "charges_of_unlike_sites_e": {"Pd1": -0.24, "Pd2": -0.47, "Pd3": -0.49, "Pd4": -0.35}, "mean_basin_volumes_Å3": {"Ta": 12.8, "Ni": 12.0, "Pd": 15.7}}, "structure": {"cell": {"a": 3.91, "c": 11.692}, "sites": [["Ta", "2g", 0, 0, 0.3225], ["Ni", "1a", 0, 0, 0], ["Pd", "1c", 0.5, 0.5, 0], ["Pd", "2e", 0, 0.5, 0.5], ["Pd", "2h", 0.5, 0.5, 0.3353], ["Pd", "4i", 0, 0.5, 0.168]], "relaxed_in": "r²SCAN", "starting_structure": "a calculated one from the Alexandria database"}, "ground_state": {"method": "r²SCAN", "program": "our DFT code", "energy_above_hull_meV_per_atom": 41, "magnetic_order": "antiferromagnetic"}, "run_times": {"this_property": ["Our DFT code, r²SCAN single point with Bader charges (24 atoms, 270 k-points, spin-polarised): 1.9 min on 16 vCPUs (Intel Xeon)."]}}